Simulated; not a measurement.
{"formula": "Ba2CaSnS4", "space_group": "P2/m", "property": "Seebeck coefficient against doping and temperature", "of": {"carriers": "holes"}, "method": {"name": "Boltzmann equation at a constant relaxation time, on r²SCAN's bands with spin–orbit coupling and without rVV10", "program": "The DFT code and BoltzTraP2 26.3.1", "known_error": "In our only tests with gaps over 1 eV in r²SCAN, on three oxides and TiCoSb, whose gaps reach 2.2 eV, it fell short of all 14 measured coefficients, typically by a third."}, "notes": ["BoltzTraP2 interpolated the bands from 566 k-points that symmetry leaves distinct, and misses further points near the edges by about 2 meV.", "Each mass is that of one parabolic band with as many holes and the same conductivity or Seebeck coefficient.", "The values without an axis are for grains of all orientations side by side. In so low a symmetry the axes are the conductivity's principal ones, which are found anew at each doping and temperature.", "While one sign of carrier conducts, the coefficient depends on how the relaxation time changes with energy, and not on its length. The second set of values has scattering in proportion to the density of states, which in doped crystals missed measurements by more, nearly always falling short, and sometimes had the wrong sign.", "Doping only moves the Fermi level in the static crystal's bands, which is crude at 10²¹ per cm³. Phonon drag and polarons are left out, and whether the crystal can be so doped or so heated isn't calculated.", "The remaining notes are on the crystal's structure and ground state.", "The gap in r²SCAN+rVV10 is typically 20 to 30% too narrow, by our tests."], "caution": "Some of these results are doubtful; see the notes after them.", "values": {"net_doping_per_cm3": [1e+18, 1e+19, 1e+20, 1e+21], "seebeck_coefficient_microvolt_per_K": {"300 K": [492, 303, 165, 85], "600 K": [665, 469, 284, 130], "900 K": [731, 533, 338, 154]}, "seebeck_coefficient_with_scattering_by_density_of_states_microvolt_per_K": {"300 K": [383, 194, 50, 8], "600 K": [520, 324, 144, 38], "900 K": [612, 415, 224, 87]}, "seebeck_coefficient_by_axis_microvolt_per_K": {"best conducting": {"300 K": [484, 295, 153, 77], "600 K": [649, 453, 269, 121], "900 K": [719, 521, 327, 147]}, "second": {"300 K": [487, 299, 185, 93], "600 K": [687, 490, 303, 137], "900 K": [743, 545, 349, 159]}, "third": {"300 K": [514, 325, 166, 89], "600 K": [669, 472, 289, 135], "900 K": [736, 538, 343, 158]}}, "conductivity_over_relaxation_time_1e18_per_ohm_m_s": {"300 K": [0.042, 0.41, 3.8, 28], "600 K": [0.031, 0.31, 2.9, 23], "900 K": [0.023, 0.23, 2.3, 19]}, "conductivity_over_relaxation_time_by_axis_1e18_per_ohm_m_s": {"best conducting": {"300 K": [0.063, 0.62, 5.4, 34], "600 K": [0.042, 0.41, 3.9, 28], "900 K": [0.029, 0.29, 2.8, 22]}, "second": {"300 K": [0.034, 0.33, 3.0, 27], "600 K": [0.026, 0.26, 2.6, 22], "900 K": [0.021, 0.21, 2.1, 18]}, "third": {"300 K": [0.029, 0.29, 2.9, 22], "600 K": [0.025, 0.24, 2.3, 19], "900 K": [0.019, 0.19, 1.8, 16]}}, "undoped_seebeck_coefficient_microvolt_per_K": {"900 K": -412}, "undoped_seebeck_coefficient_with_scattering_by_density_of_states_microvolt_per_K": {"900 K": -637}, "undoped_seebeck_coefficient_by_axis_microvolt_per_K": {"best conducting": {"900 K": -301}, "second": {"900 K": -513}, "third": {"900 K": -427}}, "undoped_conductivity_over_relaxation_time_1e18_per_ohm_m_s": {"900 K": 0.00033}, "undoped_conductivity_over_relaxation_time_by_axis_1e18_per_ohm_m_s": {"best conducting": {"900 K": 0.00035}, "second": {"900 K": 0.00035}, "third": {"900 K": 0.00028}}, "undoped_carriers_of_each_sign_per_cm3": {"900 K": 4300000000000000.0}, "fermi_level_below_the_valence_band_top_eV": {"300 K": [-0.07, -0.01, 0.07, 0.19], "600 K": [-0.24, -0.12, 0.01, 0.17], "900 K": [-0.44, -0.26, -0.08, 0.13]}, "conductivity_mass_in_electron_masses": {"300 K": [0.67, 0.68, 0.75, 1.0], "600 K": [0.91, 0.92, 0.97, 1.2], "900 K": [1.2, 1.2, 1.2, 1.5]}, "seebeck_mass_in_electron_masses": {"300 K": [0.99, 1.0, 1.5, 3.0], "600 K": [1.9, 1.9, 2.1, 2.5], "900 K": [2.1, 2.1, 2.1, 2.1]}, "highest_power_factor_over_relaxation_time_1e10_W_per_m_K2_s": {"300 K": 21, "600 K": 40, "900 K": 46}, "doping_at_that_power_factor_per_cm3": {"300 K": 8e+20, "600 K": 7e+20, "900 K": 7e+20}, "seebeck_coefficient_at_that_power_factor_microvolt_per_K": {"300 K": 96, "600 K": 153, "900 K": 181}, "with_a_coefficient_of_at_least_100_microvolt_per_K": {"highest_power_factor_over_relaxation_time_1e10_W_per_m_K2_s": {"300 K": 20}, "doping_at_that_power_factor_per_cm3": {"300 K": 7e+20}, "seebeck_coefficient_at_that_power_factor_microvolt_per_K": {"300 K": 101}}, "gap_of_these_bands_eV": 1.66}, "structure": {"cell": {"a": 7.408, "b": 4.292, "c": 7.477, "beta": 109.38}, "sites": [["Ba", "1a", 0, 0, 0], ["Ba", "1f", 0, 0.5, 0.5], ["Ca", "1e", 0.5, 0.5, 0], ["Sn", "1g", 0.5, 0, 0.5], ["S", "2m", 0.2748, 0, 0.7629], ["S", "2n", 0.2722, 0.5, 0.2517]], "relaxed_in": "r²SCAN+rVV10", "starting_structure": "a calculated one from the Alexandria database"}, "ground_state": {"method": "r²SCAN+rVV10", "program": "dft", "energy_above_hull_meV_per_atom": 99, "magnetic_order": "none"}, "notes_on_the_results": {"notes": ["The bands have a gap of 1.66 eV, against a gap of 1.67 eV without spin–orbit coupling.", "Within 0.3 eV of their top, the valence bands have maxima at the zone-boundary point k = (0.5, 0.5, 0) (one valley), at the zone-boundary point k = (0, 0, 0.5) (one valley, 0.04 eV lower), at a point near k = (0.25, 0.23, −0.25) (4 valleys, 0.12 eV lower), at the zone-boundary point k = (0.5, 0, 0) (one valley, 0.14 eV lower) and further off at other points. Here k is in the reciprocal axes of the conventional cell. Valleys with a barrier of under 15 meV between them count as one.", "The undoped values hang on the gap, and the coefficient above all on the assumption that electrons and holes have the same relaxation time. At 900 K they hold only for a perfect crystal, since a real one's defects can outnumber so few carriers. At 900 K the coefficient can be tens of μV/K off, since the sums count no state over 18 kT from the Fermi level. At 300 and 600 K the gap is too wide for the sums to give them.", "The highest power factor is sought among the dopings of 10¹⁷ to 10²¹ per cm³ that give the coefficient the carriers' own sign, and leave the Fermi level within 0.5 eV of the gap. At 300 K its coefficient is under 100 μV/K in size, so the carriers' own conduction of heat would leave a poor thermoelectric."]}, "run_times": {"this_property": ["r²SCAN single point, 2 runs (8 atoms): 7 s (48 k-points) and 11 s (168 k-points) on 4 vCPUs (AMD EPYC).", "r²SCAN single point with band energies, 3 runs (8 atoms, 48 k-points): from 6 s (bands at 10 k-points) to 12 s (bands at 109 k-points) on 4 vCPUs (AMD EPYC), summing to 29 s.", "r²SCAN+SOC single point with band energies, 3 runs (8 atoms, 48 k-points): from 6 s (bands at 52 k-points) to 41 s (bands at 295 k-points) on 16 vCPUs, summing to 79 s.", "BoltzTraP2, band interpolation and Boltzmann transport (8 atoms, 5 bands, 566 irreducible k-points): 6 s on 4 vCPUs (Intel Xeon).", "BoltzTraP2, band interpolation and search for valleys (8 atoms, 5 bands, 566 irreducible k-points): 4 s on 4 vCPUs (Intel Xeon).", "Together these used 25 vCPU-minutes."]}}